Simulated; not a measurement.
{"formula": "HfRuIn5", "space_group": "P4/mmm", "property": "optical response and colour of a metal", "method": {"name": "r²SCAN", "program": "dft", "known_error": "In our tests on 21 metals, its reflectance near 633 nm missed the measured one by 4 percentage points in the median, but by 19 to 28 in copper, TiN and AuAl₂, and in an earlier test by 38 in VN."}, "notes": ["The spectrum is that of independent particles, without local fields or spin–orbit coupling. The free electrons' damping isn't calculated, but taken as 0.1 eV. The transitions between bands are smeared by 0.1 eV, and their lifetimes, which would smooth peaks and dips, are left out.", "A reflectance is a flat surface's at normal incidence, and the colour is that of its mirror reflection in daylight. They and ε are means over polarisations. The film is free-standing and has that mean ε, and the sunlight is AM1.5G. The sphere is far smaller than the wavelength, and a value for a range is a mean over photon energy. The dip is the lowest clear local minimum from 390 to 750 nm, and its place is only rough.", "The lowest plasmon is taken as the first energy at which ε₁ rises through zero with an ε₂ under 2, or under 5 if that zero is sharp. The strongest peak of energy loss can lie far higher. Over 8 eV ε₁ often grazes zero, so the plasmon can be many eV wide, and another zero could have counted. Its energy hasn't been tested against measurement."], "structure": {"cell": {"a": 4.538, "c": 7.303}, "sites": [["Hf", "1a", 0, 0, 0], ["Ru", "1b", 0, 0, 0.5], ["In", "1c", 0.5, 0.5, 0], ["In", "4i", 0, 0.5, 0.2957]], "relaxed_in": "r²SCAN", "starting_structure": "a guess, made by putting other elements into a known structure and scaling its cell"}, "values": {"unscreened_plasma_energy_of_free_electrons_eV": 4.72, "least_unscreened_plasma_energy_over_polarisations_eV": 4.22, "polarisation_of_plasmon_and_onset": "across c", "lowest_plasmon_eV": 12.68, "interband_onset_eV": null, "reflectance_percent": {"450 nm": 51, "550 nm": 47, "633 nm": 47, "650 nm": 48}, "permittivity_at_633_nm": {"ε1": 2.8, "ε2": 16}, "dip_in_reflectance": {"wavelength_nm": 500, "reflectance_percent": 46}, "interband_ε2": {"0.5 eV": 46, "0.75 eV": 26, "1 eV": 20, "1.25 eV": 21, "1.5 eV": 20, "2 eV": 16, "3 eV": 20, "5 eV": 9.5}, "colour_CIELAB": {"L*": 74, "a*": 2, "b*": -4, "C*": 4}, "sunlight_absorbed_by_an_opaque_piece_percent": 45, "daylight_through_a_10_nm_film_percent": 27, "width_of_hyperbolic_range_eV": 0.0, "absorption_of_a_small_sphere_in_water_um2_per_um3": {"400 to 700 nm": 12, "700 to 1350 nm": 6.6}, "mean_interband_ε2_from_800_to_2500_nm": 24}, "ground_state": {"method": "r²SCAN", "program": "dft", "energy_above_hull_meV_per_atom": 101, "magnetic_order": "none"}, "notes_on_the_results": {"notes": ["The free electrons' plasma energy is 4.72 eV (5.0 across c and 4.2 along c). The plasmon is given for light polarised across c, where the crystal conducts best. That polarisation's ε₁ first rises through zero at 1.47 eV, but with an ε₂ of 19 that is too damped to count as a plasmon. The lowest zero that is sharp, or has little loss, is the plasmon at 12.68 eV.", "Up to 8 eV, the mean ε₂ of the transitions between bands has a local peak of 20 at 3.0 eV. For light polarised across c, the ε₂ of the transitions between bands is already over 1 at 0.3 eV, the lowest energy that is looked at, so no onset is given. A clear window, in which it stays under 1 just above the plasmon, is looked for only where the plasmon lies under 5 eV.", "At 633 nm, depending on the polarisation, it reflects 44% across c and 53% along c, a contrast of 9 points.", "The absorption of a small sphere of it in water has no strong, clear peak between 0.5 and 5 eV, but rises to 56 μm² per μm³ by 5 eV. The sphere's plasmon needs ε₁ near −3.5 and a small ε₂.", "From 1.16 eV to 1.47 eV, ε₁ is negative for one polarisation and positive for another, and that is the widest of several such stretches. But to count as hyperbolic it has to be larger in size than ε₂ in both, and no such range is 0.05 eV wide. Within that stretch it comes nearest at 1.28 eV, where ε is −3.0 + 21i across c and 3.1 + 22i along c."]}, "run_times": {"this_property": ["r²SCAN single point with independent-particle optics (7 atoms, 384 k-points, 192-point k-mesh for the optics, 109 bands, k·p interpolation between the k-points): 65 s on 4 vCPUs (AMD EPYC)."]}}